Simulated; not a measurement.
{"title": "The residual resistivity of MoSi2 (C11b) with P on sites of Si, 12.2 for each 100 of all its sites, which is 18% of its Si sites", "composition, at.%": {"Mo": 33.3, "Si": 54.5, "P": 12.2}, "the perfect crystal": "MoSi2 (C11b), I4/mmm (139)", "series": ["The residual resistivity of MoSi2 (C11b) with P on sites of Si", "The residual resistivity of MoSi2 (C11b) with defects, about 12 for each 100 of all the crystal's sites", "The residual resistivity of silicides with P on sites of Si, about 12 for each 100 of all the crystal's sites"], "method": "The Kubo–Greenwood formula, summed by our own script on the levels and velocities of plane-wave PAW DFT in VASP 6.6.1, in r²SCAN, PBEsol and LDA, all on structures that PBEsol relaxed at 400 eV on 2×2×2 k-points. Each method has one self-consistent run on each cell, on 8 other inequivalent k-points, at 400 eV, with a Gaussian smearing of 0.1 eV and the PBE PAW datasets Si, P and Mo. The runs have no spin, and no moments were tried. A periodic cell conducts perfectly by itself, so each one's conductivity, as a mean over directions, was summed with an added scattering rate η of 0.1 to 0.5 eV (a Lorentzian's half width), and fitted to 1/(ρ + aη) + cη. The result is the cells' mean ρ, and the extrapolation is our own. The atoms are at rest, so it leaves out phonons, as well as grain boundaries, surfaces, spin–orbit coupling and localisation beyond the cell.", "structures found by": "Three supercells of different shapes each had 63 Mo and 126 Si sites. In each, 23 random Si atoms were replaced by P. Each cell was shaken and relaxed on the learned potential PET-MAD, and PBEsol then relaxed its atoms and its cell. The disorder is frozen in, and wasn't annealed. We didn't calculate whether the crystal would hold so much, or would hold it in this form, so a real film may instead have other defects, clusters or a second phase.", "our tests": "We compared about 680 of our results with about 3 defects for each 100 sites, in PBEsol, with the dilute limit by another method and program, which they needn't match exactly. In hosts with ample carriers, about 530 defects with no spin gave a median of 0.99 times that limit, with four fifths between 0.78 and 1.22 times, and all between 0.3 and 2.5. Another 70 weak scatterers, whose limit is under 5 µΩ·cm, gave 0.8 to 2.3 times, and 34 that were run with spin 0.2 to 1.9. In semimetals and other hosts with few carriers, 46 gave 0.1 to 3.3 times. That leaves out the cases that we call unresolved and ten whose guests lay in another place, and no larger amount was compared. The functionals share these errors, so their spread is no bound on them.", "lab check": "This method narrowly passed its lab check on crystals. r²SCAN (or PBEsol, for three with moments) was off by a factor of 1.32 on average, where our limit for passing is 1.35, against the measured residual resistivities of 21 crystals with 2 to 26% of vacancies or solutes. It gave 0.6 to 1.3 times the measured value, but 3.5 times for one nitride whose perfect crystal is unstable. It put in the right order all ten pairs that differ only in amount, and whose measured values differ by over 20%. None had interstitials or exchanged atoms, and none was of NiAl, TiN, Ru, Mo, Rh or Ir.", "doubts": ["The perfect crystal should give zero, but gives 3.7 µΩ·cm in r²SCAN, 3.2 µΩ·cm in PBEsol and 3.1 µΩ·cm in LDA, as the fit can take low transitions between a crystal's own bands for scattering. This value may be too high by about as much.", "Some of these results are doubtful; see the notes after them."], "results": {"PBEsol": {"the same for the perfect crystal, which should give zero, µΩ·cm": 3.2, "states at the Fermi level, per eV and atom": 0.25, "the perfect crystal's states there": 0.081}, "LDA": {"the same for the perfect crystal, which should give zero, µΩ·cm": 3.1, "states at the Fermi level, per eV and atom": 0.25, "the perfect crystal's states there": 0.082}}, "the methods' range, as % of their mean": 6, "the resistivity over the number of defects for each 100 of all the sites, µΩ·cm": {"PBEsol": 2.4, "LDA": 2.3}, "each element's rough share of the states at the Fermi level within the atoms' spheres, in r²SCAN, %": {"Mo": 72, "Si": 20, "P": 8}, "the relaxed cells, in PBEsol": {"density, g/cm³": 6.41, "the perfect crystal's density, g/cm³": 6.35, "swelling over the perfect crystal with as many sites, % by volume (unsure by 0.5 points or more)": -0.3, "the largest principal strain of any cell against the perfect crystal, at equal volumes, % (unsure by up to 2 points)": 0.2, "rms move of the atoms from their sites, Å": 0.03, "shortest and typical distance from an atom of the first element to the nearest of the second, Å": {"P–P": [2.62, 2.7], "P–Mo": [2.51, 2.55], "P–Si": [2.56, 2.6], "Mo–Mo": [3.1, 3.15], "Mo–Si": [2.56, 2.59], "Si–Si": [2.55, 2.58]}}, "the first cell": {"vectors, Å": [[-11.146, 4.779, 3.91], [6.371, 9.554, 7.83], [1.587, 7.961, -11.739]], "atoms, Å": [["Si", 1.59, 7.97, -6.49], ["Si", -3.19, 3.18, 2.57], ["Si", -0.01, 6.37, -5.2], ["Si", 0.01, 6.39, -2.62], ["Si", 1.58, 11.13, -9.13], ["Si", 1.6, 11.15, -6.52], ["Si", 1.61, 4.79, -1.34], ["Si", -6.36, 12.73, -5.21], ["Si", -6.37, 12.74, -2.61], ["Si", -6.37, 6.39, 2.61], ["Si", -6.35, 6.36, 5.2], ["Si", -4.79, 7.95, -1.29], ["Si", -4.78, 7.97, 1.29], ["Si", -3.2, 9.54, -5.25], ["Si", -3.2, 12.75, -5.2], ["Si", -3.19, 12.74, -2.61], ["Si", -3.2, 6.39, 2.62], ["Si", -3.18, 6.38, 5.21], ["Si", -1.58, 7.96, -1.3], ["Si", -1.61, 7.97, 1.3], ["Si", 0.01, 9.55, -5.2], ["Si", 0.0, 9.56, -2.62], ["Si", 0.01, 12.75, -5.21], ["Si", -0.02, 12.72, -2.62], ["Si", -0.01, 6.38, 2.64], ["Si", 1.58, 14.31, -6.52], ["Si", 1.59, 7.96, -1.33], ["Si", 3.18, 9.55, -5.21], ["Si", 3.18, 9.54, -2.61], ["Si", 3.18, 12.74, -5.26], ["Si", 3.21, 6.37, 2.62], ["Si", 3.19, 6.37, 5.2], ["Si", -7.96, 11.15, -1.3], ["Si", -7.96, 11.15, 1.29], ["Si", -6.38, 15.92, -2.58], ["Si", -6.37, 9.56, 2.62], ["Si", -6.35, 9.57, 5.2], ["Si", -4.79, 11.16, -1.29], ["Si", -4.78, 11.14, 1.29], ["Si", -3.18, 15.92, -5.21], ["Si", -3.19, 15.92, -2.62], ["Si", -3.19, 9.55, 2.61], ["Si", -3.19, 9.56, 5.21], ["Si", -1.58, 11.16, -1.29], ["Si", -1.62, 11.12, 1.29], ["Si", -0.01, 15.91, -5.2], ["Si", -0.02, 15.94, -2.62], ["Si", -0.02, 9.55, 2.57], ["Si", 1.58, 11.13, -1.29], ["Si", 1.58, 11.17, 1.3], ["Si", 1.6, 7.94, 6.48], ["Si", 3.2, 9.56, 5.27], ["Si", 4.77, 11.11, -1.32], ["Si", 6.37, 15.91, -5.2], ["Si", 6.36, 15.92, -2.62], ["Si", -6.37, 12.74, 2.62], ["Si", -6.36, 12.71, 5.21], ["Si", -4.78, 14.33, -1.3], ["Si", -4.79, 14.32, 1.31], ["Si", -4.78, 17.52, -1.34], ["Si", -4.77, 11.14, 6.54], ["Si", -4.77, 11.15, 9.13], ["Si", -3.2, 12.73, 2.62], ["Si", -3.18, 12.72, 5.19], ["Si", -1.61, 14.33, -1.34], ["Si", -1.6, 17.52, -1.29], ["Si", -1.57, 17.52, 1.3], ["Si", -1.61, 11.15, 6.53], ["Si", -1.6, 11.14, 9.12], ["Si", 0.01, 12.74, 5.26], ["Si", 1.62, 14.35, 1.33], ["Si", 1.57, 17.53, -1.31], ["Si", 1.59, 17.51, 1.29], ["Si", 1.61, 11.16, 6.54], ["Si", 1.59, 11.16, 9.11], ["Si", 3.19, 12.75, 2.61], ["Si", 3.17, 12.72, 5.2], ["Si", 4.78, 14.34, -1.29], ["Si", 4.77, 14.35, 1.3], ["Si", -1.6, 7.95, -6.49], ["Si", 4.77, 11.14, 6.52], ["Si", -1.59, 1.61, 1.28], ["Si", 6.37, 12.75, 2.57], ["Si", -4.78, 14.33, 9.18], ["Si", -3.18, 15.91, 2.63], ["Si", -3.17, 15.95, 5.2], ["Si", -1.61, 20.69, -1.3], ["Si", -7.94, 11.15, -6.54], ["Si", -7.98, 4.79, 1.33], ["Si", 0.01, 15.95, 2.62], ["Si", 0.01, 15.94, 5.2], ["Si", -4.79, 11.15, -6.49], ["Si", -4.78, 4.78, -1.3], ["Si", -4.78, 4.8, 1.29], ["Si", -3.19, 6.37, -5.21], ["Si", -3.2, 6.37, -2.62], ["Si", -9.56, 9.57, -2.58], ["Si", -9.54, 6.37, 2.63], ["Si", -9.56, 6.37, 5.2], ["Si", -7.96, 7.97, -1.3], ["Si", -7.95, 7.96, 1.3], ["Si", -6.36, 9.56, -5.21], ["Si", -6.38, 9.56, -2.61], ["P", 1.6, 7.98, -9.11], ["P", -1.59, 11.15, -6.55], ["P", -1.62, 4.8, -1.33], ["P", -1.6, 4.78, 1.33], ["P", 1.58, 4.78, 1.28], ["P", -3.18, 9.56, -2.64], ["P", 1.56, 7.94, 1.26], ["P", 3.19, 12.71, -2.64], ["P", -6.35, 15.9, -5.17], ["P", 0.0, 9.55, 5.19], ["P", 3.18, 15.93, -2.66], ["P", 3.18, 9.56, 2.66], ["P", 4.77, 11.2, 1.24], ["P", -4.79, 17.49, 1.26], ["P", -1.61, 14.35, 1.27], ["P", 0.02, 12.72, 2.65], ["P", 1.54, 14.33, -1.25], ["P", 4.79, 17.54, -1.26], ["P", 0.02, 3.16, -2.66], ["P", -4.76, 14.31, 6.55], ["P", -1.58, 14.33, 6.54], ["P", -4.78, 11.15, -9.1], ["P", -3.16, 19.13, 2.64], ["Mo", 1.58, 7.96, -11.71], ["Mo", -3.15, 3.22, -0.01], ["Mo", -1.58, 4.75, -3.88], ["Mo", 0.01, 6.39, -7.86], ["Mo", -0.01, 3.23, 0.0], ["Mo", 1.57, 4.76, -3.9], ["Mo", -6.36, 12.73, -7.83], ["Mo", -6.39, 6.35, -0.01], ["Mo", -4.77, 7.98, -3.91], ["Mo", -3.18, 9.55, -7.85], ["Mo", -3.18, 12.7, -7.83], ["Mo", -3.15, 6.34, 0.0], ["Mo", -1.62, 7.98, -3.9], ["Mo", -0.02, 9.54, -7.84], ["Mo", -0.02, 12.72, -7.84], ["Mo", 0.0, 6.35, 0.02], ["Mo", 1.59, 7.96, -3.91], ["Mo", -7.97, 14.34, -3.94], ["Mo", 1.6, 4.76, 3.87], ["Mo", 3.15, 6.37, 0.03], ["Mo", -8.0, 11.15, -3.94], ["Mo", -7.99, 7.99, 3.95], ["Mo", -6.37, 9.55, 0.0], ["Mo", -4.76, 11.13, -3.9], ["Mo", -4.78, 7.97, 3.91], ["Mo", -3.18, 9.55, -0.02], ["Mo", -1.61, 11.13, -3.92], ["Mo", -1.57, 7.98, 3.93], ["Mo", 0.02, 9.54, 0.02], ["Mo", 1.61, 11.17, -3.9], ["Mo", 1.6, 7.99, 3.88], ["Mo", 3.19, 9.55, 0.05], ["Mo", 4.77, 11.18, -3.88], ["Mo", 4.78, 8.0, 3.9], ["Mo", -6.37, 12.75, 0.0], ["Mo", -4.8, 14.35, -3.92], ["Mo", -6.39, 9.54, 7.81], ["Mo", -4.78, 11.15, 3.91], ["Mo", -3.16, 12.76, 0.02], ["Mo", -1.59, 14.32, -3.92], ["Mo", -3.18, 9.56, 7.83], ["Mo", -1.56, 11.15, 3.91], ["Mo", 0.0, 12.77, 0.02], ["Mo", 1.63, 14.33, -3.87], ["Mo", 1.61, 17.5, -3.92], ["Mo", 1.58, 11.13, 3.9], ["Mo", 3.18, 12.75, -0.02], ["Mo", 4.76, 14.32, -3.88], ["Mo", 4.76, 17.49, -3.87], ["Mo", 4.78, 11.12, 3.88], ["Mo", 6.37, 12.75, -0.03], ["Mo", -4.79, 14.35, 3.95], ["Mo", -3.18, 15.93, 0.03], ["Mo", -3.19, 12.78, 7.81], ["Mo", -1.57, 14.31, 3.9], ["Mo", 0.0, 15.9, 0.0], ["Mo", -0.02, 12.76, 7.84], ["Mo", 1.57, 14.31, 3.91], ["Mo", 3.18, 15.92, -0.05], ["Mo", -3.2, 19.09, 0.04], ["Mo", -3.21, 15.91, 7.82], ["Mo", -1.62, 17.53, 3.9], ["Mo", 0.01, 19.12, -0.01]]}, "notes_on_the_results": {"doubts": ["In r²SCAN and LDA the cells differ so much that the value is over 15% unsure.", "In r²SCAN, PBEsol and LDA a higher range of η moves the value by over 20%.", "The perfect crystal has few or slow carriers, which so few k-points sample poorly, so with few or weak defects the value may be off severalfold."]}, "run_times": ["relaxations with the learned potential PET-MAD, and not DFT, 4 runs (189 atoms): 18 to 90 s each on 4 vCPUs (AMD EPYC, Intel Xeon).", "PBEsol relaxation, in VASP, 4 runs (189 atoms): 218 to 933 s each on 32 vCPUs (AMD EPYC, Intel Xeon).", "r²SCAN single point with optical matrix elements, in VASP, 6 runs (189 atoms): 730 to 1,895 s each on 32 vCPUs (AMD EPYC, Intel Xeon).", "PBEsol single point with optical matrix elements, in VASP, 6 runs (189 atoms): 649 to 1,318 s each on 32 vCPUs (AMD EPYC).", "LDA single point with optical matrix elements, in VASP, 6 runs (189 atoms): 639 to 1,147 s each on 32 vCPUs (AMD EPYC, Intel Xeon)."]}